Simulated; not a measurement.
{"formula": "Sr2Rh3", "space_group": "Cmce", "property": "optical response and colour of a metal", "method": {"name": "r²SCAN", "program": "dft", "known_error": "In our tests on 21 metals, its reflectance near 633 nm missed the measured one by 4 percentage points in the median, but by 19 to 28 in copper, TiN and AuAl₂, and in an earlier test by 38 in VN."}, "notes": ["The spectrum is that of independent particles, without local fields or spin–orbit coupling. The free electrons' damping isn't calculated, but taken as 0.1 eV. The transitions between bands are smeared by 0.1 eV, and their lifetimes, which would smooth peaks and dips, are left out.", "A reflectance is a flat surface's at normal incidence, and the colour is that of its mirror reflection in daylight. They and ε are means over polarisations. The film is free-standing and has that mean ε, and the sunlight is AM1.5G. The sphere is far smaller than the wavelength, and a value for a range is a mean over photon energy.", "The lowest plasmon is taken as the first energy at which ε₁ rises through zero with an ε₂ under 2, or under 5 if that zero is sharp. The strongest peak of energy loss can lie far higher. Over 8 eV ε₁ often grazes zero, so the plasmon can be many eV wide, and another zero could have counted. Its energy hasn't been tested against measurement."], "values": {"unscreened_plasma_energy_of_free_electrons_eV": 3.09, "least_unscreened_plasma_energy_over_polarisations_eV": 1.27, "polarisation_of_plasmon_and_onset": "along a", "lowest_plasmon_eV": 8.68, "interband_onset_eV": null, "reflectance_percent": {"450 nm": 53, "550 nm": 55, "633 nm": 54, "650 nm": 55}, "permittivity_at_633_nm": {"ε1": 0.92, "ε2": 16}, "interband_ε2": {"0.5 eV": 67, "0.75 eV": 51, "1 eV": 35, "1.25 eV": 24, "1.5 eV": 18, "2 eV": 16, "3 eV": 13, "5 eV": 4.9}, "colour_CIELAB": {"L*": 79, "a*": -1, "b*": 1, "C*": 2}, "sunlight_absorbed_by_an_opaque_piece_percent": 42, "daylight_through_a_10_nm_film_percent": 28, "width_of_hyperbolic_range_eV": 0.0, "absorption_of_a_small_sphere_in_water_um2_per_um3": {"400 to 700 nm": 15, "700 to 1350 nm": 4.1}, "mean_interband_ε2_from_800_to_2500_nm": 38}, "structure": {"cell": {"a": 5.405, "b": 10.492, "c": 7.911}, "sites": [["Sr", "8f", 0, 0.1578, 0.4021], ["Rh", "4a", 0, 0, 0], ["Rh", "8e", 0.25, 0.4156, 0.25]], "relaxed_in": "r²SCAN", "starting_structure": "a calculated one from the Open Quantum Materials Database"}, "ground_state": {"method": "r²SCAN", "program": "dft", "energy_above_hull_meV_per_atom": 8, "magnetic_order": "none"}, "notes_on_the_results": {"notes": ["The free electrons' plasma energy is 3.09 eV (4.4 along a, 1.3 along b and 2.7 along c). The plasmon is given for light polarised along a, where the crystal conducts best. With the transitions between bands, the lowest plasmon lies at 8.68 eV, where that polarisation's ε₁ rises through zero and ε₂, with the free electrons' part, is 1.2.", "For light polarised along a, the ε₂ of the transitions between bands is already over 1 at 0.3 eV, the lowest energy that is looked at, so no onset is given. A clear window, in which it stays under 1 just above the plasmon, is looked for only where the plasmon lies under 5 eV.", "At 633 nm, by axis, ε is −11 + 15i along a, 14 + 13i along b and 0.16 + 20i along c. Depending on the polarisation, it reflects 67% along a, 42% along b and 54% along c, a contrast of 25 points.", "The absorption of a small sphere of it in water has no strong, clear peak between 0.5 and 5 eV, but rises to 107 μm² per μm³ by 5 eV. The sphere's plasmon needs ε₁ near −3.5 and a small ε₂.", "From 0.3 eV, the lowest energy that is looked at, to 3.40 eV, ε₁ is negative for one polarisation and positive for another. But to count as hyperbolic it has to be larger in size than ε₂ in both, and no such range is 0.05 eV wide. Within that stretch it comes nearest at 1.84 eV, where ε is −15 + 17i along a, 14 + 12i along b and −1.6 + 19i along c."]}, "run_times": {"this_property": ["r²SCAN single point with independent-particle optics (10 atoms, 320 k-points, 160-point k-mesh for the optics, 188 bands, k·p interpolation between the k-points): 3.3 min on 4 vCPUs (AMD EPYC)."]}}